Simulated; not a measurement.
{"formula": "Sc2MgRh", "space_group": "Fm-3m", "property": "Bader charges", "method": {"name": "r²SCAN, with Bader's analysis of the density", "program": "our DFT code", "known_error": "In our tests on over 100 crystals, our DFT code's and VASP's mean charges of an element differed by 0.01 e in the median, and by about 0.3 e at most, in perchlorates, where our DFT code's match a calculation with all the electrons."}, "notes": ["A Bader charge is not an oxidation state: in a salt it's usually smaller, and in an alloy it also counts how the atoms share the space.", "Our own script averages the atoms' charges, and gives any maximum of the density on a bond between two like atoms of a non-metal or metalloid to those atoms.", "Electrons between the atoms, as in an electride, count as an atom's unless the density has a maximum there."], "caution": "The crystal's structure or ground state is in some doubt; see the notes after the results.", "structure": {"cell": {"a": 6.715}, "sites": [["Sc", "8c", 0.25, 0.25, 0.25], ["Mg", "4a", 0, 0, 0], ["Rh", "4b", 0.5, 0.5, 0.5]], "relaxed_in": "r²SCAN", "starting_structure": "a calculated one from the Alexandria database"}, "values": {"mean_charges_e": {"Sc": 1.38, "Mg": 1.18, "Rh": -3.94}, "mean_basin_volumes_Å3": {"Sc": 12.5, "Mg": 8.3, "Rh": 42.3}}, "ground_state": {"method": "r²SCAN", "program": "our DFT code", "energy_above_hull_meV_per_atom": 85, "magnetic_order": "none"}, "notes_on_the_results": {"notes": ["The remaining notes are on the crystal's structure and ground state.", "Another structure of this formula, one from Alexandria in space group P4/mmm, lies 75 meV per atom below the crystal."]}, "run_times": {"this_property": ["Our DFT code, r²SCAN single point with Bader charges (4 atoms, 14×14×14 k-mesh): 18 s on 4 vCPUs (Intel Xeon)."]}}